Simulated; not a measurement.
{"formula": "BaLa2ZnO5", "space_group": "I4/mcm", "property": "point defect", "of": {"defect": "K on Ba's site"}, "method": {"name": "r²SCAN supercell at one k-point, searched from several starting structures in PBEsol, relaxed in VASP, given its energies by single points in our DFT code, corrected for its size, and set against HSE06's band edges", "program": "VASP 6.6.1 for the supercells' structures, with our DFT code for their energies, our DFT code for the band edges and the permittivity, and pydefect 0.10.1 for the correction", "known_error": "Twenty-four acceptors' levels were 0.26 eV from measured ones on average, and mostly too deep, and localised holes were up to 0.8 eV too deep; formation energies were 0.5 eV off for Schottky and Frenkel pairs, nearly all in halides, and a like calculation of neutral oxygen vacancies was 0.8 eV off. All those tests but the oxygen vacancies' had VASP's energies for the supercells, and not our DFT code's. The cells weren't relaxed again in our DFT code, which would usually change the energies only slightly. A capture's relaxation and emission peak are more sensitive to that."}, "notes": ["Charges from +1 to −1 were calculated, in a supercell of 72 atoms whose images lie 9.8 Å apart. There, at one mean-value k-point, away from Γ, VASP relaxed ten defect structures with PBEsol, and then, with r²SCAN, the best at each charge that the defect held. A relaxation stops, often at its first step in the second functional, once it is predicted to gain under 4 meV more in the first or 8 meV in the second, and that gain is counted. One that runs out of steps may have up to 50 meV left. The size correction (after Kumagai and Oba) uses a static permittivity of 25 to 34 by axis.", "The remaining notes are on the crystal's structure and ground state.", "The gap in r²SCAN is typically 20 to 30% too narrow, by our tests."], "caution": "Some of these results are doubtful; see the notes after them.", "values": {"host_band_gap_eV": 4.65, "stable_charges": [1, 0, -1], "transition_levels": [{"charges": "+1/0", "above_valence_band_eV": null, "below_conduction_band_eV": null}, {"charges": "0/-1", "above_valence_band_eV": 0.46, "below_conduction_band_eV": 4.19, "kind": "hole localised at the defect"}], "formation_energy_with_fermi_level_at_valence_band_top_eV": {"+1": null, "0": 1.27, "-1": 1.73}, "formation_energy_with_fermi_level_in_mid_gap_eV": -0.59, "growth_for_these_energies": {"favours_the_defect": "most", "chemical_potentials_from_elements_at_0_K_eV": {"K": -1.7, "Ba": -4.84}, "in_equilibrium_with": ["O₂ gas at 1000 K and 1 bar", "solid La₂O₃ from the Materials Project", "solid ZnO from the Materials Project", "solid KLaO₂ from the Materials Project"]}, "unpaired_electrons": {"+1": null, "0": 1, "-1": 0}, "capture_of_a_carrier": {"charge_before": 0, "captures": "electron", "zero_phonon_line_eV": 4.19, "relaxation_energy_eV": 0.91, "mean_phonon_energy_meV": 39, "huang_rhys_factor": 23.1, "classical_barrier_to_nonradiative_capture_eV": 2.96, "emission_peak_if_radiative_eV": 3.28, "emission_width_at_300_K_eV": 0.56}}, "structure": {"cell": {"a": 6.905, "c": 11.588}, "sites": [["Ba", "4a", 0, 0, 0.25], ["La", "8h", 0.1747, 0.6747, 0], ["Zn", "4b", 0, 0.5, 0.25], ["O", "4c", 0, 0, 0], ["O", "16l", 0.1452, 0.6452, 0.3661]], "relaxed_in": "r²SCAN", "starting_structure": "a measured one from the Crystallography Open Database"}, "ground_state": {"method": "r²SCAN", "program": "our DFT code", "energy_above_hull_meV_per_atom": 0, "magnetic_order": "none"}, "notes_on_the_results": {"notes": ["Aligned by the mean electrostatic potential, HSE06's valence-band top lies 0.75 eV below r²SCAN's, and its conduction-band bottom 0.29 eV above r²SCAN's, whose gap is 3.61 eV with the supercell's settings. Unless it is said below, a deep level stays put while those edges move, so its depth changes by that edge's shift.", "The formation energies and levels are from single points in our DFT code with r²SCAN, at the same k-point, on the structures that VASP relaxed: the perfect cell's and the defect's at charges of +1 and −1, and also as the trapped hole distorts it. The elements' energies are our DFT code's too, as the chemical potentials are. The structures, the spins, the orbitals that decide which states count and the relaxation that follows a capture are VASP's. So are r²SCAN's own gap and band edges above, and the energy by which the perfect crystal traps a carrier, which therefore compares only roughly with the energies here.", "The level (+1/0) isn't settled, since if the localised hole comes out too deep, it comes out too near the valence band. At the level (0/−1) the hole is localised on a single O (one with 1 Ba, 1 K and 4 La neighbours). Its energy is taken from the orbital that it empties, in the distorted cell with that orbital filled, since r²SCAN would spread it out, and moves with the valence-band top from r²SCAN to HSE06.", "At a charge of −1, it has 10 O at 2.92 to 3.06 Å and 4 Zn at 3.43 Å, where Ba had 10 O at 2.90 to 2.97 Å and 4 Zn at 3.45 Å. At a charge of +1, it has 8 O at 2.58 to 3.11 Å and 3 Zn at 3.28 to 3.54 Å, where Ba had 10 O at 2.90 to 2.97 Å and 4 Zn at 3.45 Å (of which 1 Zn is now 3.66 Å away and 2 O are now 3.25 to 3.30 Å away), and lies 0.3 Å off the site, and one O atom has moved 1.0 Å towards the defect's site, and two O have formed a bond of 1.53 Å. At a charge of 0 the defect has the localised hole. 72% of its orbital is on one O. The O's 4 bonds to La, of 2.53 Å, lengthen by 0.09 Å, its bond to Ba, of 2.87 Å, lengthens by 0.14 Å, and its bond to K, of 2.92 Å, shortens by 0.02 Å.", "At a charge of 0 the defect can capture an electron from the conduction-band bottom, which frees 4.19 eV. The atoms then move, by 2.8 amu^½ Å in mass-weighted distance, and give 0.91 eV to phonons, so the emission peaks at 3.28 eV. Of that relaxation, 0.34 eV is the correction for the cell's size, mostly for the ions' polarisation beyond it. The motion and its forces are only those within the cell. By the forces that set off that motion, the phonons' mean energy is 39 meV, and so the Huang–Rhys factor is 23. That makes the band 0.45 eV wide at half its height in the cold, and 0.56 eV at 300 K. The two states' parabolas cross 3.0 eV up, which is the classical barrier to capture without light. Any error in HSE06's gap passes into these energies. Stiff modes rule the phonons' mean energy, so the Huang–Rhys factor is a lower bound. In our tests in GaN, this method's emission peaks were 0.15 to 0.9 eV too low.", "Much of the conduction-band bottom lies on La, whose 4f levels r²SCAN misplaces, so the defect's levels are less sure than usual.", "By this method a hole also traps itself in the perfect crystal, by 0.33 eV, so no more than the rest of its depth binds it to the defect.", "O₂ is taken as no richer than at 1000 K and 1 bar, and all else is at 0 K. With the Fermi level less than 2.92 eV below the conduction-band bottom its energy is below zero, so it would form until it had pushed the Fermi level back.", "The charge 0 is stable by only 0.12 eV, which is within this method's error, so it may not be stable at all. This K has no valence electron left to give once the defect's charge is −1, so at +1 the further holes are on the host's atoms. Only the nearest neighbours are listed, so longer bonds may be left out. HSE06 often makes so wide a gap too narrow, by a few tenths of an eV or, in the widest, by over 2 eV, so levels may lie further from one edge or both than is given, and one just inside the true gap may be missed. The edges' error also passes into the formation energies of charged states, and of those with a shallow or localised carrier.", "With two or more holes, this defect may have a lower structure than the search found, since two O atoms can then bond, and not every pair was tried. So the values that this is likeliest to change aren't given, and the others are for the structures that were found."]}, "run_times": {"this_property": ["Our DFT code, r²SCAN single point, 5 runs: from 10 s (18 atoms, 32 k-points) to 46 s (72 atoms, 1 k-point) on 4 vCPUs, summing to 2.6 min.", "Our DFT code, HSE06 single point with band energies (18 atoms, 16 k-points, bands at 1 k-point): 37 s on 16 vCPUs (AMD EPYC).", "Our DFT code, r²SCAN single point with band energies, 2 runs (18 atoms, 75 k-points): 11 s (bands at 4 k-points) and 25 s (bands at 14 k-points) on 4 vCPUs.", "Our DFT code, r²SCAN DFPT Γ-point phonons, permittivity and Born charges with their ground state (18 atoms, 32 k-points, further k-points of its own for the field's response): 23 s on 16 vCPUs (AMD EPYC).", "pydefect, finite-size charge corrections, 15 runs: 2 to 6 s each on 4 vCPUs, summing to 41 s.", "Its runs, timed or not, include those on the perfect crystal, and any on an element, but not those behind its hull of competing phases."]}}